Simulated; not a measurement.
{"formula": "CaIrF6·2H2O", "space_group": "P2_1/c", "property": "altermagnetism and spin splitting", "method": {"name": "r²SCAN", "program": "dft", "known_error": "Its classing of a given order agreed with a second analysis for all 137 antiferromagnets in our tests, so it is as sure as the calculated order and structure."}, "notes": ["These values belong to the calculated collinear order, which may well not be the real one, and another order would have others.", "The values leave out spin–orbit coupling.", "The remaining notes are on the crystal's structure and ground state.", "The magnetic orders were compared without spin–orbit coupling, which is strong on Ir, and can change which is lowest.", "r²SCAN can choose the wrong magnetic order, or give one to a crystal that really has none."], "caution": "Some of these results are doubtful; see the notes after them.", "values": {"is_altermagnet": false, "largest_spin_moment_within_a_sphere_μB": 0.5, "best_other_order_less_best_altermagnet_meV_per_magnetic_atom": -0.3}, "structure": {"cell": {"a": 5.871, "b": 9.421, "c": 11.571, "beta": 110.61}, "sites": [["Ca", "4e", 0.2191, 0.1783, 0.0496], ["Ir", "4e", 0.1355, 0.5395, 0.2322], ["O", "4e", 0.1997, 0.5812, 0.584], ["O", "4e", 0.4613, 0.7054, 0.0097], ["H", "4e", 0.2267, 0.5946, 0.6716], ["H", "4e", 0.3115, 0.6464, 0.5651], ["H", "4e", 0.3465, 0.65, 0.9426], ["H", "4e", 0.5115, 0.6445, 0.0816], ["F", "4e", 0.0011, 0.6707, 0.3193], ["F", "4e", 0.0024, 0.6475, 0.0835], ["F", "4e", 0.1826, 0.5585, 0.8132], ["F", "4e", 0.2715, 0.0663, 0.8833], ["F", "4e", 0.2758, 0.0943, 0.6518], ["F", "4e", 0.4469, 0.6462, 0.2757]], "relaxed_in": "r²SCAN", "starting_structure": "a measured one from the Crystallography Open Database"}, "ground_state": {"method": "r²SCAN", "program": "dft", "energy_above_hull_meV_per_atom": 95, "magnetic_order": "antiferromagnetic", "kind_of_order_is_decided_in_this_method": false}, "notes_on_the_results": {"notes": ["In the calculated order, spins are parallel out to 5.03 Å, and opposed in all of the Ir–Ir pairs at 5.09 Å and in none at 5.87 Å. The real crystal's pattern can be another.", "It isn't an altermagnet, since an inversion takes one spin's atoms to the other's, which makes the two spins' bands the same at every k-point. Of the orders that were searched, the best altermagnet lies within 1 meV per Ir of it, which is too close to rank. That compares the best order of each sort on the structure and k-points of the search's rougher runs, and so leaves out what each gains by relaxing.", "The remaining notes are on the crystal's structure and ground state.", "The magnetic order is undecided, since the lowest states are too close to rank with confidence.", "Without a U, the gap in r²SCAN of a compound with moments on an open d shell can be several times too narrow."]}}